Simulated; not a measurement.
{"formula": "Ti4ZnGa3", "space_group": "Fmmm", "property": "surface energy and work function", "of": {"face": "(0 0 1)", "terminations": ["2 Ti, with 2 Ga at 1.40 Å beneath it as cut", "ZnGa, with 2 Ti at 1.40 Å beneath it as cut"]}, "method": {"name": "r²SCAN on a slab", "program": "dft", "known_error": "In our r²SCAN tests, work functions were 0.2 eV too low on average and up to 0.7 (37 faces of 16 crystals), and five elements' mean surface energies within 21% of measurement; compounds' are untested."}, "notes": ["The surface stress is rough: in our test on one face of a metal, it went from 0.8 to 1.9 N/m with the mesh and the thickness.", "The slab's two sides differ, so its energy and stress are their means, and any pair of numbers is in the order of the terminations.", "The slab is bare and stoichiometric. A learned potential (PET-OMat) chose its cut and starting positions, from which r²SCAN relaxed it, with its middle held. A reconstruction may have been missed, and no other thickness was tried."], "values": {"mean_surface_energy_J_per_m2": 2.12, "work_function_eV": [3.36, 4.44], "mean_tensile_surface_stress_averaged_over_directions_N_per_m": 1.1, "outer_atoms_move_out_from_slab_middle_A": [{"Ti": -0.16}, {"Zn": -0.02, "Ga": -0.07}]}, "structure": {"cell": {"a": 5.619, "b": 7.8, "c": 11.215}, "sites": [["Ti", "16j", 0.25, 0.25, 0.1248], ["Zn", "4a", 0, 0, 0], ["Ga", "4b", 0, 0, 0.5], ["Ga", "8i", 0, 0, 0.2478]], "relaxed_in": "r²SCAN", "starting_structure": "a calculated one from the Alexandria database", "slab": {"atoms": 24, "thickness_A": 16.8, "surface_cell": {"a": 4.81, "b": 4.81, "gamma": 108.5}}}, "ground_state": {"method": "r²SCAN", "program": "dft", "energy_above_hull_meV_per_atom": 12, "magnetic_order": "none"}, "notes_on_the_results": {"notes": ["The cut breaks 18.3 Ti–Ga (2.78 Å), 18.3 Ti–Zn (2.78 Å), 9.1 Ti–Ti (2.80 Å), 4.6 Ga–Ga (2.83 Å) and 4.6 Zn–Ga (2.78 Å) bonds per nm², for the two new faces together.", "Another cut of this face gives 2.03 J/m²."]}, "run_times": {"this_property": ["The learned potential PET-OMat, first guess at the structure, which DFT may not use (8 atoms): 9 s on 4 vCPUs (AMD EPYC).", "The learned potential PET-OMat, screening and relaxations of candidate slabs, 3 runs (at most 112 atoms): from 28 s (1 face) to 2.4 min (13 faces) on 16 vCPUs (AMD EPYC), summing to 3.5 min.", "r²SCAN relaxation in a fixed cell, 2 runs (48 atoms, cell with vacuum): 37 s (25 k-points, 4 steps) and 54 s (24 k-points, 5 steps) on 16 vCPUs (AMD EPYC).", "r²SCAN single point, 2 runs: 1.7 min (48 atoms, 49 k-points, cell with vacuum) and 1.7 min (8 atoms, 1,617 k-points) on 4 vCPUs.", "r²SCAN single point, 2 runs: 44 s (16 atoms, 864 k-points) and 2.4 min (48 atoms, 54 k-points, cell with vacuum) on 16 vCPUs.", "r²SCAN relaxation in a fixed cell, 3 runs (cell with vacuum): from 50 s (48 atoms, 35 k-points, 4 steps) to 83 s (24 atoms, 48 k-points, 5 steps) on 16 vCPUs (Intel Xeon), summing to 3.1 min.", "r²SCAN single point, 6 runs: from 14 s (8 atoms, 12×12×12 k-mesh) to 2.0 min (24 atoms, 108 k-points, cell with vacuum) on 16 vCPUs (Intel Xeon), summing to 5.3 min.", "Together these used 4.6 vCPU-hours.", "These runs were for 5 cuts of its faces together."]}}